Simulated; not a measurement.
{"material": "amorphous SiO₂/largely crystalline HfO₂ with an oxide layer of 50% Be and 50% Mg", "family": "dipole layers between amorphous silica and largely crystalline hafnia", "design": {"dopant": "Mg", "codopant": "Be", "share": 50}, "added_cations_1e14_per_cm2": {"Be": 3.63, "Mg": 3.63}, "method": "Learned potentials made this structure. NEP89 quenched the two films, and PET-MAD relaxed them, and then, with every mass set to 25 u, melted the middle of the stack at 5000 K, held it at 3200 K for 4.5 ps, cooled it to 1400 K in 9 ps and then to 100 K, and relaxed it. r²SCAN at 500 eV (PAW, Γ point, dipole correction) then relaxed it for up to 12 steps, towards 0.12 eV/Å. Atoms tagged 0 stayed where the potentials put them, and those tagged 2 moved as one body. The undoped stacks' and crystalline oxides' values were calculated beforehand in the DFT code, with the same PAW files. A threshold shift is the vacuum step of a blank, which is the same stack with a layer of HfO₂, less this stack's.", "check_against_measurements": "This method missed its check: for six elements, differences between mean shifts were 0.32 V off, where 0.25 was allowed and predicting no change gives 0.44. That supports a large change's direction, and not its size. The other quantities are unchecked. No measured shift was compared for Be.", "limits": "There is no silicon channel, gate metal or fixed charge, and the layer was put at the interface by hand. The potentials have no explicit long-range electrostatics. PET-MAD's energies favour large dipoles more than r²SCAN's do, so it probably exaggerates differences between layers. The slab's free faces can set its gap. The melt's height is fixed by an assumed volume for each oxide, which the added thickness mostly repeats.", "note": "This is one small glass. Its step scatters from glass to glass by 0.6 to 1.2 V, depending on the layer, so only the mean of many is a prediction. A state's shares are as the DFT code divides it among the atoms, and another division would give other shares.", "zero_of_the_shifts": "The blank only adds HfO₂ to HfO₂, which should shift nothing, yet its vacuum step lies 0.26 ± 0.05 V from that of the stack with no layer, for an unknown cause. So the zero of these shifts is unsure by about that much, and those from the blank were mostly more negative than the measured ones. This layer's mean shift is negative from the blank and positive from the stack with no layer, so the calculation doesn't show which way it moves a threshold.", "threshold_shift_of_all_cells_V": {"mean": -0.134, "standard_error": 0.073, "cells": 125, "mean_from_the_stack_with_no_layer": 0.137}, "r2SCAN": {"vacuum_step_hafnia_less_silica_eV": -1.64, "slab_gap_eV": 3.93, "highest_filled_state_shares": {"O": 0.94, "Si": 0.04, "Hf": 0.0, "Mg": 0.01, "Be": 0.0}, "lowest_empty_state_shares": {"O": 0.4, "Si": 0.0, "Hf": 0.6, "Mg": 0.0, "Be": 0.0}, "threshold_shift_V": -0.02, "largest_force_left_eV_per_angstrom": 0.524, "dopants": {"Be": {"effective_coordination_number": 3.13, "oxygen_bond_angstrom": 1.556, "share_of_its_oxygens_on_Si": 0.6, "share_of_its_oxygens_on_Hf": 0.4}, "Mg": {"effective_coordination_number": 4.17, "oxygen_bond_angstrom": 2.01, "share_of_its_oxygens_on_Si": 0.47, "share_of_its_oxygens_on_Hf": 0.71}}, "Si_O_Si_bridges": 41, "oxygens_on_one_Si": 14, "O_O_bonds": 0}, "structure_from_the_learned_potentials": {"cell_angstrom": [10.5, 10.5, 28.0], "elements": "O O O O O O Si O O O O Si O Si O O O O O O Si Si O O O Si O O Si Si O O Si O O O Si Si O O O Si O Si O Si O O O O O Si Si Si O O Si Si O Si O Si O Si O O O Si O O O Si O Hf Hf O O Hf O Hf Hf O O Hf O O Hf O O O O O Hf Hf Hf O O O O O O Hf O Hf O O O Hf O Hf O Hf Hf Hf O O Hf O O O O O O Hf O O O O O O O O Hf O O O Hf Hf O O Hf Hf O O O Mg O Mg O O Be O Be Be Be Mg O O O Mg", "tags": "0111001010010010101010111001010000101100101101000110011100100100110111011222112211222222211111112221222212221112211111212111122211211221212221111111111111111111", "positions_angstrom": [[5.513, 0.102, 5.618], [9.631, 0.927, 10.07], [5.506, 3.902, 15.012], [6.433, 7.146, 10.232], [1.048, 9.253, 6.382], [4.401, 6.578, 8.506], [4.308, 3.794, 9.739], [0.268, 1.223, 5.577], [6.008, 1.149, 12.579], [9.171, 1.807, 7.563], [7.974, 6.078, 5.449], [6.174, 2.491, 11.758], [6.774, 4.021, 6.427], [9.333, 6.546, 8.19], [7.602, 2.308, 10.9], [2.059, 8.61, 8.695], [0.124, 7.548, 17.943], [5.366, 3.629, 8.509], [9.207, 6.81, 9.787], [2.837, 3.448, 9.068], [5.165, 7.678, 9.431], [8.251, 4.642, 6.227], [3.92, 5.064, 10.744], [7.657, 4.948, 10.488], [2.532, 1.319, 17.423], [6.03, 10.327, 8.632], [4.247, 4.987, 6.464], [6.079, 0.087, 10.22], [10.263, 1.562, 8.715], [2.407, 8.37, 10.262], [8.074, 7.434, 7.636], [4.642, 2.486, 6.21], [9.298, 1.867, 5.943], [9.106, 3.44, 5.505], [9.193, 0.951, 12.812], [2.879, 0.58, 6.117], [5.357, 10.382, 11.733], [2.561, 5.572, 11.525], [4.71, 0.629, 8.091], [7.489, 8.835, 5.522], [3.788, 0.269, 11.773], [4.408, 0.924, 6.501], [1.962, 6.901, 10.83], [2.181, 0.382, 11.915], [7.22, 0.104, 7.578], [6.27, 4.787, 13.889], [5.75, 8.758, 8.395], [9.016, 5.047, 7.616], [2.831, 7.26, 6.561], [1.8, 1.738, 10.979], [1.689, 9.534, 11.091], [1.318, 0.357, 6.497], [1.547, 7.996, 7.288], [1.63, 3.046, 10.08], [10.251, 5.464, 13.009], [1.417, 4.357, 11.131], [7.268, 7.373, 6.202], [4.265, 6.544, 6.884], [8.054, 6.976, 12.232], [5.257, 3.793, 6.896], [1.049, 0.831, 8.034], [7.843, 6.517, 10.683], [5.643, 7.14, 6.242], [7.098, 10.354, 5.966], [4.913, 2.734, 10.794], [4.035, 8.34, 10.377], [0.276, 7.023, 7.57], [9.113, 1.65, 11.448], [2.521, 5.553, 13.121], [0.321, 3.024, 9.155], [8.124, 0.929, 5.305], [7.345, 10.251, 15.36], [5.522, 1.416, 17.932], [0.534, 1.765, 22.264], [0.535, 7.02, 22.263], [5.787, 2.918, 22.686], [9.668, 4.11, 15.206], [9.579, 3.175, 16.994], [9.289, 8.17, 22.687], [9.286, 9.605, 21.159], [2.238, 3.228, 17.189], [10.226, 1.491, 16.213], [2.28, 8.168, 22.689], [7.534, 7.021, 22.268], [7.534, 0.516, 20.678], [4.034, 0.516, 20.676], [2.285, 4.354, 21.166], [5.785, 8.169, 22.695], [9.285, 5.727, 22.636], [5.915, 4.51, 19.086], [1.519, 0.486, 13.338], [2.594, 6.804, 18.396], [5.868, 8.512, 17.226], [2.136, 8.318, 17.118], [7.38, 0.577, 18.636], [7.658, 4.611, 16.736], [7.538, 3.242, 20.871], [4.035, 5.767, 20.681], [0.538, 5.758, 20.683], [0.469, 2.543, 18.344], [0.536, 3.233, 20.874], [4.034, 7.018, 22.267], [5.782, 0.478, 22.633], [2.284, 9.603, 21.158], [6.444, 3.806, 12.628], [0.535, 8.482, 20.864], [2.288, 5.725, 22.637], [5.786, 4.358, 21.162], [4.179, 3.879, 17.245], [6.149, 2.796, 16.663], [8.828, 9.734, 14.926], [5.784, 9.606, 21.164], [9.289, 4.356, 21.165], [9.342, 8.371, 16.579], [9.297, 10.253, 18.885], [5.437, 6.625, 17.674], [0.815, 5.414, 14.883], [5.881, 9.585, 18.998], [2.283, 2.915, 22.694], [7.555, 9.888, 17.0], [4.035, 3.241, 20.877], [7.822, 7.482, 17.682], [2.314, 4.386, 19.029], [4.117, 5.41, 18.578], [2.246, 3.984, 15.268], [9.284, 0.475, 22.631], [4.036, 8.489, 20.878], [0.534, 0.509, 20.68], [7.734, 5.432, 14.178], [9.289, 4.869, 18.95], [7.534, 5.768, 20.683], [5.298, 6.066, 13.745], [0.638, 0.528, 18.135], [9.285, 2.917, 22.691], [5.783, 5.727, 22.636], [3.99, 9.115, 17.0], [7.535, 1.772, 22.26], [0.707, 5.837, 18.642], [7.534, 8.49, 20.877], [2.284, 0.473, 22.63], [4.034, 1.768, 22.262], [7.472, 5.678, 18.459], [2.107, 9.715, 18.908], [1.936, 6.922, 15.654], [9.502, 6.688, 15.5], [10.356, 0.542, 14.361], [6.792, 1.274, 15.391], [3.912, 0.267, 18.45], [9.63, 3.267, 11.516], [7.881, 2.326, 17.787], [8.308, 3.724, 10.825], [6.349, 8.916, 15.175], [8.818, 6.03, 13.171], [0.065, 4.383, 11.997], [8.585, 5.253, 15.489], [6.381, 7.706, 13.436], [0.588, 9.559, 16.571], [0.653, 4.732, 17.006], [5.778, 9.038, 12.366], [3.751, 5.069, 14.572]]}, "structure_after_r2SCAN": {"cell_angstrom": [10.5, 10.5, 28.0], "elements": "O O O O O O Si O O O O Si O Si O O O O O O Si Si O O O Si O O Si Si O O Si O O O Si Si O O O Si O Si O Si O O O O O Si Si Si O O Si Si O Si O Si O Si O O O Si O O O Si O Hf Hf O O Hf O Hf Hf O O Hf O O Hf O O O O O Hf Hf Hf O O O O O O Hf O Hf O O O Hf O Hf O Hf Hf Hf O O Hf O O O O O O Hf O O O O O O O O Hf O O O Hf Hf O O Hf Hf O O O Mg O Mg O O Be O Be Be Be Mg O O O Mg", "tags": "0111001010010010101010111001010000101100101101000110011100100100110111011222112211222222211111112221222212221112211111212111122211211221212221111111111111111111", "positions_angstrom": [[5.513, 0.102, 5.618], [9.654, 0.902, 10.063], [6.188, 3.567, 15.076], [6.467, 7.107, 10.246], [1.048, 9.253, 6.382], [4.401, 6.578, 8.506], [4.322, 3.762, 9.732], [0.268, 1.223, 5.577], [6.04, 1.145, 12.595], [9.171, 1.807, 7.563], [7.974, 6.078, 5.449], [6.204, 2.478, 11.753], [6.774, 4.021, 6.427], [9.333, 6.546, 8.19], [7.637, 2.251, 10.914], [2.059, 8.61, 8.695], [0.797, 7.14, 17.862], [5.366, 3.629, 8.509], [9.232, 6.816, 9.782], [2.837, 3.448, 9.068], [5.2, 7.654, 9.429], [8.251, 4.642, 6.227], [3.981, 5.056, 10.702], [7.722, 4.884, 10.368], [3.154, 0.925, 17.26], [6.03, 10.327, 8.632], [4.247, 4.987, 6.464], [6.168, 0.057, 10.22], [10.263, 1.562, 8.715], [2.441, 8.316, 10.245], [8.074, 7.434, 7.636], [4.642, 2.486, 6.21], [9.298, 1.867, 5.943], [9.106, 3.44, 5.505], [9.281, 0.838, 12.788], [2.879, 0.58, 6.117], [5.453, 10.355, 11.731], [2.616, 5.524, 11.467], [4.71, 0.629, 8.091], [7.489, 8.835, 5.522], [3.895, 0.232, 11.637], [4.408, 0.924, 6.501], [1.98, 6.835, 10.776], [2.306, 0.35, 11.825], [7.22, 0.104, 7.578], [6.64, 4.616, 13.971], [5.75, 8.758, 8.395], [9.016, 5.047, 7.616], [2.831, 7.26, 6.561], [1.86, 1.655, 10.869], [1.755, 9.472, 11.112], [1.318, 0.357, 6.497], [1.547, 7.996, 7.288], [1.652, 2.999, 10.051], [10.492, 5.419, 12.948], [1.498, 4.271, 11.141], [7.268, 7.373, 6.202], [4.265, 6.544, 6.884], [8.142, 6.813, 12.223], [5.257, 3.793, 6.896], [1.049, 0.831, 8.034], [7.882, 6.44, 10.654], [5.643, 7.14, 6.242], [7.098, 10.354, 5.966], [4.941, 2.707, 10.787], [4.066, 8.281, 10.393], [0.276, 7.023, 7.57], [9.146, 1.597, 11.455], [2.702, 5.506, 13.062], [0.315, 3.023, 9.167], [8.124, 0.929, 5.305], [7.934, 9.884, 15.279], [6.175, 0.977, 17.867], [1.217, 1.293, 22.135], [1.218, 6.548, 22.134], [6.47, 2.446, 22.557], [10.22, 3.754, 15.037], [10.169, 2.828, 16.887], [9.971, 7.698, 22.558], [9.968, 9.133, 21.03], [2.845, 2.846, 16.971], [10.754, 1.124, 16.119], [2.962, 7.695, 22.56], [8.217, 6.549, 22.139], [8.217, 0.044, 20.549], [4.716, 0.044, 20.547], [2.967, 3.882, 21.037], [6.468, 7.697, 22.566], [9.968, 5.255, 22.507], [6.586, 4.045, 18.946], [1.734, 0.533, 13.266], [3.26, 6.363, 18.292], [6.511, 8.086, 17.144], [2.778, 7.914, 17.067], [8.035, 0.167, 18.521], [8.34, 4.221, 16.663], [8.221, 2.77, 20.742], [4.717, 5.295, 20.552], [1.22, 5.286, 20.554], [1.106, 2.165, 18.19], [1.219, 2.761, 20.745], [4.717, 6.546, 22.138], [6.464, 0.006, 22.504], [2.966, 9.131, 21.028], [6.506, 3.842, 12.539], [1.217, 8.01, 20.735], [2.97, 5.253, 22.508], [6.469, 3.886, 21.033], [4.789, 3.392, 17.177], [6.771, 2.43, 16.636], [9.41, 9.37, 14.821], [6.467, 9.134, 21.034], [9.971, 3.884, 21.036], [9.978, 8.06, 16.581], [9.964, 9.767, 18.71], [6.106, 6.187, 17.59], [1.238, 5.141, 14.757], [6.563, 9.135, 18.895], [2.965, 2.443, 22.565], [8.184, 9.472, 16.898], [4.718, 2.769, 20.748], [8.47, 7.1, 17.652], [2.951, 3.949, 18.884], [4.772, 4.953, 18.46], [2.814, 3.767, 15.12], [9.966, 0.003, 22.502], [4.718, 8.017, 20.749], [1.217, 0.036, 20.55], [8.159, 5.177, 14.164], [9.948, 4.429, 18.848], [8.216, 5.296, 20.554], [5.687, 5.935, 13.986], [1.296, 0.158, 18.007], [9.968, 2.445, 22.562], [6.466, 5.255, 22.506], [4.638, 8.684, 16.938], [8.218, 1.3, 22.131], [1.366, 5.406, 18.522], [8.216, 8.017, 20.748], [2.966, 0.001, 22.501], [4.716, 1.296, 22.133], [8.13, 5.278, 18.369], [2.774, 9.32, 18.802], [2.627, 6.545, 15.563], [10.086, 6.339, 15.504], [10.605, 0.41, 14.223], [7.417, 0.909, 15.344], [4.548, -0.129, 18.308], [9.656, 3.216, 11.552], [8.518, 1.94, 17.747], [8.33, 3.675, 10.848], [6.895, 8.599, 15.088], [9.057, 5.937, 13.124], [0.152, 4.298, 11.973], [9.125, 4.887, 15.37], [6.569, 7.618, 13.349], [1.246, 9.171, 16.502], [1.227, 4.358, 16.866], [5.856, 9.017, 12.405], [3.976, 5.312, 14.572]]}, "run_times": ["melt and quench of 2 cells with the learned potential PET-MAD, 64 runs (160 atoms): 2,148 to 7,943 s each on 4 vCPUs (AMD EPYC, Intel Xeon).", "r²SCAN relaxation, 126 runs (160 atoms): 101 to 791 s each on 16 vCPUs (AMD EPYC, Intel Xeon).", "HSE06 single point, 4 runs (160 atoms): 426 to 880 s each on 16 vCPUs (AMD EPYC, Intel Xeon)."]}